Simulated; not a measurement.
{"title": "Selective deposition: the packing of a layer of EtSH [ethanethiol] on bare W(110)", "series": [{"series": "Selective deposition: a layer of EtSH [ethanethiol] on each surface", "what_changes": "the surface"}, {"series": "Selective deposition: a layer of each inhibitor on bare W(110)", "what_changes": "the inhibitor"}], "layer": "a layer of C₂H₅S from EtSH, held by S–W bonds", "equation": "EtSH → C₂H₅S* + ½ H₂", "notation": "A star marks what is bound to the surface.", "method": {"slab": "The slab was cut from the bulk crystal, with 4 atomic layers. The lowest 2 are held at the bulk's places. Its pattern was then repeated in a wider cell. For this record DFT relaxed all but the 42 held atoms of the slab's 84 (W₈₄), in a periodic cell of 12.94 by 12.94 Å at 118° (1.48 nm²) that is 25 Å high.", "dft": "Plane-wave PAW DFT, with a cutoff of 510 eV (around which the plane waves fade out), a 2×2 mesh of k-points shifted from Γ by 0.5 and 0.5 of a step, Gaussian smearing of 0.2 eV and a dipole correction. Each gas is one molecule in a box, at the same cutoff. Structures were converged on r²SCAN+rVV10's own forces, nearly always to 0.04 eV/Å, and to 0.1 unless a doubt says otherwise, by our optimiser, in which a learned potential only chooses the next point. Each energy is then a single point with a search for lower electronic states, magnetic ones included. The values in optB88-vdW, rev-vdW-DF2 and RPBE are such single points on r²SCAN+rVV10's structures, and not those methods' own minima or saddles. RPBE has no dispersion term, so can put a state that dispersion binds, as it does a large adsorbed molecule, far too high.", "form": "Its form is the product of a first reaction on the clean face: scission of its S–H bond. Our rule on r²SCAN+rVV10's rates picked it as the likeliest to last, of the forms that were calculated. The hydrogen that it leaves on the face is taken to go as H₂, with no barrier calculated. The fragment may well go on to lose more, which this layer leaves out.", "search": "Molecules were added one at a time, from 981 starts in all, which the potential PET-MAD (PET-MAD-S 1.6, learned from r²SCAN without spin), with D3(BJ) added, relaxed and ranked. The molecules could change their sites, and evenly spaced starts were tried too. The best were also annealed from 450 K with a second learned potential. At each listed coverage DFT took a few steps from the best few of each search, and relaxed the lowest. A lower packing may exist."}, "known_errors": ["This method's transition states missed our check against measurements: r²SCAN+rVV10 put 18 of 19, mostly of small molecules on silicon and metals, lower against the gas than experiments do, and was off by 0.38 eV on average (76% of their mean size, or 3.7 decades in a rate at 250 °C), and rev-vdW-DF2 by 0.30 eV (59%). A second check judged r²SCAN+rVV10's mean errors by pass marks that we fixed beforehand. Its measurements are mostly of small molecules, and its desorptions mostly of weakly bound ones, near 200 K. The 55 free-energy barriers to desorption from metals were 22% off, mostly too high, which passes, but is no better than guessing one value for all (rev-vdW-DF2 was 30% off, mostly too low, and misses). Without Au and Ag r²SCAN+rVV10's error is 32%, which would miss. The 31 on bare oxides and graphite were 18% off, which passes (rev-vdW-DF2 was 29% off, and misses). The 20 prefactors of desorption were 1.5 decades off, mostly too high, which only just passes, but is no better than guessing one value for all. The 16 free-energy barriers to a first reaction on metals were 26% off, mostly too low, which misses (rev-vdW-DF2 was 26% off, mostly too low, and misses). The 14 free-energy barriers to a layer's decomposition on metals were 51% off, mostly too high, which misses, and is no better than guessing one value for all (rev-vdW-DF2 was 50% off, and misses). The worst was four times too high, in a perfect layer that left its fragments no free site, and 3 more layers gave no value. The 10 chances that a precursor reacts at a collision were 4.2 decades off, too high in 8, which misses, and is no better than guessing one value for all (rev-vdW-DF2 was 4.0 decades off, too high in 8, and misses). About half of those references are our estimates from the dose that saturates a face, whereas the calculation is for its best site. The 12 chances that H₂ or CH₄ reacts at a collision with a metal were 1.6 decades off, too high in 12, which passes (rev-vdW-DF2 was 1.0 decades off, too high in 10, and passes). The 43 full layers' densities were 27% off, which misses. On metals the outcome was right for 42 of 43 molecules that react on heating, and 18 of 27 that leave whole, which misses. Another 5 of its slowest cases hadn't ended. No rate was checked for a precursor of Mo, Ru or Hf, on a native oxide, or for any precursor on a layer.", "Of 30 random early layers that were searched again, twice as hard and from another seed, 28 (nine on conductors) were compared in r²SCAN+rVV10, as the other two had since been given another form. The full layer's count changed in 10 (36%), by one molecule in seven and by two in three, so its density is rough. At the same coverage the mean energy of adding moved by 0.05 eV on average (4% of its mean size), either way. The first molecule's moved by over 0.1 eV in five, and by 0.69 eV (32%) at most.", "Every molecule takes one form, that of the first on the clean face, and counts only if it lies about as close to the face as that. Later reactions, such as further bonds to the face or cross-links, are left out, as are the barriers to adding each molecule. The cell holds a whole number of molecules, so the density comes in steps of 0.67 per nm². A real layer has disorder and gaps that so small a cell can't show.", "Energies are electronic ones, extrapolated to no smearing, with no zero-point, thermal or entropy terms and no spin–orbit coupling. They hold for this slab and coverage, and the slab's size wasn't varied for this case.", "These are calculated steps on ideal slabs, and no forecast of whether or where a film grows, even where the methods agree. A rule that we built on such steps called 22 of 50 published cases of selective deposition rightly (44%), where always saying “no selectivity” gets 25."], "coverages": {"about": "An energy of adding is the equation's, for each molecule that was added since the row before, and is negative where that is favourable. Heights are those of each molecule's top atom above the clean face's four highest heavy atoms. The hidden share and the widest opening (a circle's diameter) are of the molecules' van der Waals spheres, seen from straight above. The spacing is the mean distance to the nearest molecule's foot. Charges are Bader's, for each molecule's largest fragment. All but the energies are r²SCAN+rVV10's.", "in_order": [{"molecules": 0, "per_nm2": 0.0, "dipole_e_Å": 0.07, "work_function_eV": 4.96}, {"molecules": 1, "per_nm2": 0.7, "energy_of_adding_eV": {"r²SCAN+rVV10": -2.71, "rev-vdW-DF2": -2.48, "optB88-vdW": -2.44, "RPBE": -1.71}, "bonds_to_the_face": {"S–W": {"for_each_molecule": 3.0, "mean_Å": 2.43}}, "heights_Å": [5.0], "spacing_Å": 12.9, "hidden_share": 0.13, "widest_opening_Å": 10.1, "charge_e": -0.58, "dipole_e_Å": 0.6, "work_function_eV": 4.3}, {"molecules": 2, "per_nm2": 1.3, "bonds_to_the_face": {"S–W": {"for_each_molecule": 3.0, "mean_Å": 2.43}}, "heights_Å": [4.9, 4.9], "spacing_Å": 5.8, "hidden_share": 0.26, "widest_opening_Å": 8.4, "charge_e": -0.61, "dipole_e_Å": 1.01, "work_function_eV": 3.81}, {"molecules": 3, "per_nm2": 2.0, "bonds_to_the_face": {"S–W": {"for_each_molecule": 3.0, "mean_Å": 2.43}}, "heights_Å": [4.9, 4.9, 4.9], "spacing_Å": 5.8, "hidden_share": 0.4, "widest_opening_Å": 5.3, "charge_e": -0.64, "dipole_e_Å": 1.35, "work_function_eV": 3.39}, {"molecules": 4, "per_nm2": 2.7, "bonds_to_the_face": {"S–W": {"for_each_molecule": 3.0, "mean_Å": 2.43}}, "heights_Å": [4.8, 4.9, 4.9, 5.1], "spacing_Å": 5.5, "hidden_share": 0.53, "widest_opening_Å": 4.2, "charge_e": -0.66, "dipole_e_Å": 1.6, "work_function_eV": 3.08}, {"molecules": 6, "per_nm2": 4.0, "bonds_to_the_face": {"S–W": {"for_each_molecule": 3.0, "mean_Å": 2.44}}, "heights_Å": [4.8, 4.8, 4.9, 4.9, 4.9, 5.1], "spacing_Å": 4.1, "hidden_share": 0.78, "widest_opening_Å": 3.8, "charge_e": -0.69, "dipole_e_Å": 1.87, "work_function_eV": 2.77}, {"molecules": 7, "per_nm2": 4.7, "bonds_to_the_face": {"S–W": {"for_each_molecule": 2.9, "mean_Å": 2.45}}, "heights_Å": [4.8, 4.9, 4.9, 4.9, 5.0, 5.4, 5.5], "spacing_Å": 3.9, "hidden_share": 0.88, "widest_opening_Å": 1.4, "charge_e": -0.66, "dipole_e_Å": 1.84, "work_function_eV": 2.8}, {"molecules": 8, "per_nm2": 5.4, "bonds_to_the_face": {"S–W": {"for_each_molecule": 2.9, "mean_Å": 2.51}}, "heights_Å": [4.8, 5.0, 5.0, 5.2, 5.2, 5.5, 5.5, 5.5], "spacing_Å": 3.7, "hidden_share": 0.96, "widest_opening_Å": 0.8, "charge_e": -0.64, "dipole_e_Å": 1.8, "work_function_eV": 2.85}, {"molecules": 9, "is": "the full layer", "bonds_to_the_face": {"S–W": {"for_each_molecule": 2.7, "mean_Å": 2.49}}, "heights_Å": [5.4, 5.4, 5.4, 5.5, 5.5, 5.5, 5.5, 5.5, 5.5], "spacing_Å": 3.7, "hidden_share": 0.99, "widest_opening_Å": 0.3, "charge_e": -0.6, "dipole_e_Å": 1.74, "work_function_eV": 2.93}, {"molecules": 10, "per_nm2": 6.7, "is": "one more than the full layer", "bonds_to_the_face": {"S–W": {"for_each_molecule": 2.6, "mean_Å": 2.46}}, "heights_Å": [5.1, 5.3, 5.3, 5.5, 5.5, 5.5, 5.5, 5.6, 5.6, 5.6], "spacing_Å": 3.4, "hidden_share": 0.99, "widest_opening_Å": 0.4, "charge_e": -0.6, "dipole_e_Å": 1.92, "work_function_eV": 2.71}]}, "full_layer": {"criterion": "By our own criterion the layer is full once further molecules would each gain over 2.0 eV less than the first, on average. That is, roughly and within bounds of our own, how much more weakly a molecule could bind and still be taken up and stay at 200 °C.", "molecules": 9, "count_by_each_method_among_the_listed_coverages": {"r²SCAN+rVV10": 10, "rev-vdW-DF2": 9, "optB88-vdW": 9, "RPBE": 9}}, "values": [{"quantity": "the energy of adding the first molecule", "eV": {"r²SCAN+rVV10": -2.71, "rev-vdW-DF2": -2.48, "optB88-vdW": -2.44, "RPBE": -1.71}, "agreement": "The slab's 3 methods with dispersion agree on the sign, and span 0.27 eV, or 10% of r²SCAN+rVV10's value. RPBE, without dispersion, has the same sign as r²SCAN+rVV10."}, {"quantity": "the mean energy of adding a molecule, up to the full layer", "eV": {"r²SCAN+rVV10": -2.43, "rev-vdW-DF2": -2.27, "optB88-vdW": -2.29, "RPBE": -1.25}, "agreement": "The slab's 3 methods with dispersion agree on the sign, and span 0.16 eV, or 7% of r²SCAN+rVV10's value. RPBE, without dispersion, has the same sign as r²SCAN+rVV10."}], "notes": ["On a 3×3 mesh of k-points, r²SCAN+rVV10 moves the first molecule's energy by -0.10 eV (4%).", "On a 3×3 mesh of k-points, r²SCAN+rVV10 moves the full layer's mean energy by -0.01 eV (0%)."], "structure": {"about": "The full layer as r²SCAN+rVV10 relaxed it, in Å, without the hydrogens on carbon. The vacuum lies along +z.", "cell_in_the_plane": [[12.94, 0.0], [-5.99, 11.47]], "molecules": ["C 3.13 7.53 17.36; C 3.33 8.14 15.99; S 3.55 6.79 14.72", "C 7.06 -0.40 17.26; C 7.68 0.09 15.97; S 6.98 -0.87 14.51", "C 4.79 3.65 17.18; C 4.80 2.73 15.98; S 5.67 3.57 14.54", "C 7.09 7.49 17.17; C 7.11 6.56 15.98; S 7.99 7.39 14.54", "C -1.49 -0.12 17.36; C -1.31 0.49 15.99; S -1.08 -0.85 14.72", "C 9.41 3.42 17.26; C 10.02 3.91 15.96; S 9.30 2.96 14.51", "C -1.22 7.24 17.26; C -0.61 7.74 15.96; S -1.32 6.78 14.51", "C 2.44 -0.14 17.17; C 2.48 -1.08 15.98; S 3.35 -0.26 14.54", "C 0.83 3.71 17.36; C 1.02 4.32 15.99; S 1.24 2.97 14.71"], "atoms_of_the_face_that_they_are_bonded_to": "W 2.32 3.83 12.66; W 2.15 6.55 12.69; W -0.57 8.19 12.62; W -0.77 10.92 12.74; W 5.02 2.17 12.62; W 4.84 4.91 12.65; W 4.64 7.65 12.66; W 1.93 9.28 12.64; W 7.74 0.55 12.62; W 7.53 3.28 12.74; W 7.34 5.99 12.62; W 4.46 10.37 12.69; W 10.23 1.63 12.64; W 10.06 4.37 12.62; W -3.09 7.10 12.74; W 7.16 8.73 12.65; W 0.00 0.00 12.66; W -0.17 2.73 12.69; W -0.39 5.45 12.64; W -3.28 9.82 12.62; W 2.52 1.09 12.65"}, "run_times": ["search for a layer's packing with the learned potential PET-MAD and D3(BJ), 13 runs (92 to 188 atoms): 143 to 676 s each on 32 vCPUs (AMD EPYC, Intel Xeon).", "r²SCAN+rVV10 relaxation, with the learned potential PET-MAD choosing the steps, 3 runs (84 to 148 atoms): 91 to 2,214 s each on 16 vCPUs (AMD EPYC, Intel Xeon).", "r²SCAN+rVV10 single point, with a search for lower electronic states, 16 runs (84 to 180 atoms): 621 to 3,650 s each on 16 vCPUs (AMD EPYC, Intel Xeon).", "anneals by molecular dynamics, and relaxations with a learned potential, and not DFT, 11 runs (92 to 180 atoms): 45 to 206 s each on one shared H100.", "r²SCAN+rVV10 start of a relaxation, with the learned potential PET-MAD choosing the steps, 55 runs (92 to 180 atoms): 114 to 906 s each on 16 vCPUs (AMD EPYC, Intel Xeon).", "r²SCAN+rVV10 relaxation of a molecule in the DFT code, with the learned potential PET-MAD choosing the steps, 2 runs (2 to 9 atoms): 13 to 22 s each on 8 vCPUs (AMD EPYC).", "r²SCAN+rVV10 single point of a molecule in the DFT code, with a search for lower electronic states, 2 runs (2 to 9 atoms): 14 to 33 s each on 8 vCPUs (AMD EPYC).", "search for a layer's weakest molecule with the learned potential PET-MAD and D3(BJ) (156 atoms): 47 s on 16 vCPUs (Intel Xeon).", "rev-vdW-DF2 single point, with a search for lower electronic states, 11 runs (84 to 164 atoms): 339 to 1,213 s each on 16 vCPUs (AMD EPYC, Intel Xeon).", "optB88-vdW single point, with a search for lower electronic states, 11 runs (84 to 164 atoms): 345 to 2,508 s each on 16 vCPUs (AMD EPYC, Intel Xeon).", "RPBE single point, with a search for lower electronic states, 11 runs (84 to 164 atoms): 350 to 1,510 s each on 16 vCPUs (AMD EPYC, Intel Xeon).", "rev-vdW-DF2 single point of a molecule in the DFT code, with a search for lower electronic states, 2 runs (2 to 9 atoms): 14 to 22 s each on 8 vCPUs (AMD EPYC).", "optB88-vdW single point of a molecule in the DFT code, with a search for lower electronic states, 2 runs (2 to 9 atoms): 14 to 24 s each on 8 vCPUs (AMD EPYC).", "RPBE single point of a molecule in the DFT code, with a search for lower electronic states, 2 runs (2 to 9 atoms): 7 to 13 s each on 8 vCPUs (AMD EPYC).", "r²SCAN+rVV10 single point, with a search for lower electronic states (156 atoms): 1,520 s on 32 vCPUs (Intel Xeon)."]}